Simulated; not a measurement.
{"formula": "Mn2FePt", "space_group": "I-4m2", "property": "electric field gradients and quadrupole couplings", "method": {"name": "r²SCAN", "program": "dft", "known_error": "These runs use the DFT code's usual PAW data, as the ground state did."}, "notes": ["The gradients are for atoms at rest. Vzz is the tensor's principal value of largest size. A coupling is the size of eQVzz/h, for the isotope's tabulated quadrupole moment Q (Stone, IAEA, INDC(NDS)-0833, 2021). A site's number counts its element's sites in the structure's order.", "Spin–orbit coupling is left out, which can move the gradients at and beside Pt. In our tests it moved some heavy elements' by next to nothing, and Bi's in Bi₂Se₃ by over half.", "We haven't compared a gradient at Pt with measurement, so the known error doesn't cover it.", "The gradients are those of the magnetic state, whose order, uneven filling of the orbitals or slight distortion can give a site a gradient or an asymmetry that the structure's symmetry forbids. Where it makes a site's atoms differ, the largest is given. An NQR line leaves out the hyperfine field of that order, which would split it.", "The remaining notes are on the crystal's structure and ground state.", "r²SCAN puts the magnetic metals Cr, Fe and Co too low in energy beside many of their compounds, so one that has been made can seem unstable, most of all where that element is among its competing phases.", "r²SCAN can give a metal moments that are too large, or that the real one lacks, and can choose the wrong order.", "r²SCAN's large moments on Mn made several metals' volumes over 5% too large in our tests."], "caution": "Some of these results are doubtful; see the notes after them.", "structure": {"cell": {"a": 3.747, "c": 7.86}, "sites": [["Mn", "2a", 0, 0, 0], ["Mn", "2c", 0, 0.5, 0.25], ["Fe", "2b", 0, 0, 0.5], ["Pt", "2d", 0, 0.5, 0.75]], "relaxed_in": "r²SCAN", "starting_structure": "a calculated one from the Alexandria database"}, "values": {"sites": {"Mn1": {"Vzz_1e21_V_per_m2": 0.14, "asymmetry": 0.0, "isotope": "55Mn", "quadrupole_coupling_size_MHz": 1.15, "highest_NQR_line_MHz": 0.345}, "Mn2": {"Vzz_1e21_V_per_m2": 0.2, "asymmetry": 0.0, "isotope": "55Mn", "quadrupole_coupling_size_MHz": 1.6, "highest_NQR_line_MHz": 0.479}, "Fe": {"Vzz_1e21_V_per_m2": 8.78, "asymmetry": 0.0}, "Pt": {"Vzz_1e21_V_per_m2": -19.0, "asymmetry": 0.0, "Vzz_axis": "along c"}}}, "ground_state": {"method": "r²SCAN", "program": "dft", "energy_above_hull_meV_per_atom": 99, "magnetic_order": "ferrimagnetic"}, "notes_on_the_results": {"notes": ["By Löwdin's projections in the DFT code, Pt's d orbitals hold 9.09 electrons, and dxy + dx²−y² − (dxz + dyz)/2 − dz² is +0.01, with z along the axis of Vzz. These counts move charge from anions to cations, so they compare only between sites with like neighbours, and to about 0.03 electron. A positive imbalance makes Vzz more positive, but uneven p orbitals, which aren't counted, often outweigh it.", "The gradient at Pt is what is left of large parts that cancel.", "At Mn1, Mn2 and Fe, a coarser mesh of k-points may change the gradient by up to a quarter, or by 0.04 × 10²¹ V/m² where it is small."]}, "run_times": {"this_property": ["r²SCAN single point with electric field gradients (4 atoms, 18,000 k-points, spin-polarised): 2.2 min on 16 vCPUs (Intel Xeon).", "r²SCAN single point with electric field gradients on a coarser k-mesh as a check (4 atoms, 7,776 k-points, spin-polarised): 98 s on 4 vCPUs (Intel Xeon).", "r²SCAN single point (4 atoms, 3,888 k-points, spin-polarised): 3.6 min on 4 vCPUs (Intel Xeon).", "Together these used 55 vCPU-minutes."]}}